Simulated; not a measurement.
{"fragment": "COH", "formula": "CHO", "face": "NiAl(110)", "about": "Part of a network of reactions for the thermal atomic layer deposition of NiAl on itself. The slab was cut from the crystal at rev-vdW-DF2's lattice (a = 2.881 Å), and is 6.2 Å thick, with its lowest 50% of atoms held and Al and Ni outermost. In rev-vdW-DF2 it had the lowest surface energy of 8 endings of 5 low-index faces that aren't polar, each in its smallest cell, at chemical potentials midway between those of the film's equilibria with its two neighbouring solids. In rev-vdW-DF2's tests of this slab with Cl, CO and an adatom, a finer k-mesh than the energies' moved an energy of adsorption by up to 0.02 eV (1.2%), a wider cell (where the site was the same) by 0.01 eV (1.1%), and more held layers by 0.04 eV (2.9%), where the percentages are of those energies' mean size.", "method": "Plane-wave PAW DFT. rev-vdW-DF2 made the structures and vibrations, from starts that learned potentials proposed, and r²SCAN+rVV10, optB88-vdW and RPBE are single points on those structures. optB88-vdW is close kin to rev-vdW-DF2, so their agreement shows little, and RPBE has no dispersion, so it binds large fragments too weakly. A star marks what is adsorbed. Each fragment is alone in its cell on a clean face, where a film that grows is crowded and rough. Energies are electronic, with no zero-point energy unless they say so. The slab is Al32Ni32, with its lowest 32 atoms held, in a cell of 0.94 nm² by 22.5 Å, with a dipole correction. Its k-mesh is 2×2 shifted for structures and 3×3 for energies, which are extrapolated from a Gaussian smearing of 0.2 eV. Each energy had a search for lower electronic states. rev-vdW-DF2's also tested for a magnet, and the other methods have spin only where it found one. Free molecules and solids were relaxed in rev-vdW-DF2 too, in cells and meshes of their own, and each method has one cutoff for them and the slab. Atoms count as bonded within 1.22 times the sum of their covalent radii plus 0.1 Å, and hollows of different stacking aren't told apart. Wavenumbers are with the slab held still, so by the reduced mass the stretch of a bond to one of its atoms is too low, by up to about half where that atom is much the lighter.", "search": "The learned potential PET-MAD relaxed 40 starts, which were made by docking it at random sites. It then tried 16 changes to the lowest. Another learned potential relaxed 96 more starts. DFT relaxed 2 of the proposed structures.", "known_errors": ["Against 9 binding energies of H, O and small molecules on Ru, Rh and Ir, derived from measurements, the mean absolute error was 0.33 eV (29% of the mean size) in rev-vdW-DF2, 0.49 (43%) in r²SCAN+rVV10, 0.33 (29%) in optB88-vdW and 0.29 (25%) in RPBE. In rev-vdW-DF2, all of them were too strong. RPBE's error is mostly that of NH₃ and two alkanes, which it binds too weakly or not at all. In rev-vdW-DF2, 7 differences between them of over 0.2 eV (0.61 on average) were 25% off, and 100% had the right sign. So rev-vdW-DF2 missed our pass mark (0.2 eV and 25%, with differences under 50% off and 85% right in sign). Trends between faces are barely tested. No measured case had a halogen, a precursor or a large ligand, or was on Mo or a compound.", "A random 75 early fragments were searched again, about three times as hard and from another seed. In rev-vdW-DF2 that found a state over 0.1 eV lower (3% of a mean formation energy) in 6 of them, by at most 0.8 eV. The larger ones among them had had about 50 to 65 starts on PET-MAD, where later ones have 112."], "formation_energy_eV": {"reaction": "CH4(g) + H2O(g) → COH* + 2.5 H2(g)", "rev-vdW-DF2": 2.2, "r²SCAN+rVV10": 2.33, "optB88-vdW": 2.2, "RPBE": 2.77, "range": "0.57 eV, 24% of their mean size (0.13 eV without RPBE)", "signs": "agree"}, "in_rev-vdW-DF2": {"bonded": "C to 2 Al and 2 Ni", "bonds_to_the_slab_Å": {"C1–Ni(s)": [1.91, 1.91], "C1–Al(s)": [2.22, 2.22]}, "own_bonds_Å": {"C1–O2": 1.38, "O2–H3": 0.98}, "bader_charge_e": -1.09, "bader_charges_e": {"C1": -0.59, "O2": -1.05, "H3": 0.56}, "work_function_eV": {"clean": 4.89, "with_it": 4.72}, "d_band_centre_of_the_bonded_atoms_when_clean_eV": -1.53, "largest_move_of_a_slab_atom_Å": 0.27, "wavenumbers_cm-1": "135 183 287 311 324 550 1009 1177 3544", "structure_Å": "C1 0.00 0.00 0.95; O2 0.02 0.03 2.33; H3 -0.51 -0.72 2.67; Al(s) -1.63 1.16 0.00; Al(s) 1.64 -1.15 0.00; Ni(s) 0.95 1.35 -0.01; Ni(s) -0.95 -1.35 -0.02"}, "run_times": ["a search for a fragment's poses with the learned potential PET-MAD (67 atoms): 163 s on 16 vCPUs (AMD EPYC).", "relaxations with a learned potential, and not DFT (67 atoms): 7 s on one shared H100.", "rev-vdW-DF2 relaxation of a slab, 3 runs (64 to 67 atoms): 23 to 111 s each on 16 vCPUs (AMD EPYC).", "rev-vdW-DF2 single point on a slab, with a search for lower electronic states, 3 runs (64 to 67 atoms): 11 to 211 s each on 16 vCPUs (AMD EPYC).", "r²SCAN+rVV10 single point on a slab, with a search for lower electronic states, 2 runs (64 to 67 atoms): 71 to 103 s each on 16 vCPUs (AMD EPYC).", "optB88-vdW single point on a slab, with a search for lower electronic states, 2 runs (64 to 67 atoms): 18 to 51 s each on 16 vCPUs (AMD EPYC).", "RPBE single point on a slab, with a search for lower electronic states, 2 runs (64 to 67 atoms): 17 to 34 s each on 16 vCPUs (AMD EPYC).", "rev-vdW-DF2 force constants of an adsorbate by finite differences in the DFT code (67 atoms): 198 s on 16 vCPUs (AMD EPYC)."]}